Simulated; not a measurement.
{"formula": "Cu2ZnSnTe2Se2", "space_group": "C2", "property": "Seebeck coefficient against doping and temperature", "of": {"carriers": "electrons"}, "method": {"name": "Boltzmann equation at a constant relaxation time, on HSE06's bands with spin–orbit coupling, as our own script fitted them to its levels and r²SCAN's", "program": "The DFT code and BoltzTraP2 26.3.1", "known_error": "In our tests on five undoped semimetals at 300 K, it had the wrong sign in two, and missed the measured coefficients by 8 to 79 μV/K, while it gave another, Fe₂VAl, a false gap of about 1 eV. In later tests with the DFT code on ScAs and WSi₂, whose bands overlap by over 1 eV, it had the right signs, and missed their small coefficients by up to 7 μV/K. In our tests on 16 doped crystals with gaps under 1 eV in r²SCAN, it missed 66 measured coefficients by 20 μV/K in the median, and nine in ten by under 70."}, "notes": ["BoltzTraP2 interpolated the bands from 442 k-points that symmetry leaves distinct, and misses further points near the edges by about 2 meV.", "The undoped values hang on the gap, and the coefficient above all on the assumption that electrons and holes have the same relaxation time. At 300 K they hold only for a perfect crystal, since a real one's defects can outnumber so few carriers. At 300 K the coefficient can be tens of μV/K off, since the sums count no state over 18 kT from the Fermi level.", "Each mass is that of one parabolic band with as many electrons and the same conductivity or Seebeck coefficient. Those are of the electrons alone, and count the undoped crystal's own among them.", "The values without an axis are for grains of all orientations side by side. In so low a symmetry the axes are the conductivity's principal ones, which are found anew at each doping and temperature.", "While one sign of carrier conducts, the coefficient depends on how the relaxation time changes with energy, and not on its length. The second set of values has scattering in proportion to the density of states, which in doped crystals missed measurements by more, nearly always falling short, and sometimes had the wrong sign.", "The highest power factor is sought among the dopings of 10¹⁷ to 10²¹ per cm³ that give the coefficient the carriers' own sign, and leave the Fermi level within 0.5 eV of the gap.", "Doping only moves the Fermi level in the static crystal's bands, which is crude at 10²¹ per cm³. Phonon drag and polarons are left out, and whether the crystal can be so doped or so heated isn't calculated.", "The remaining notes are on the crystal's structure and ground state.", "r²SCAN+rVV10 puts Cu's and Ag's filled d levels too high, so such a compound's gap is typically 0.6 to 1.1 eV too narrow, and can close."], "caution": "Some of these results are doubtful; see the notes after them.", "structure": {"cell": {"a": 13.128, "b": 5.882, "c": 5.869, "beta": 116.36}, "sites": [["Cu", "4c", 0.25, 0, 0.2766], ["Zn", "2a", 0, 0.5186, 0], ["Sn", "2b", 0, 0.9775, 0.5], ["Te", "4c", 0.1383, 0.2591, 0.8968], ["Se", "4c", 0.1333, 0.7389, 0.3715]], "relaxed_in": "r²SCAN+rVV10", "starting_structure": "a calculated one from the Open Quantum Materials Database"}, "values": {"net_doping_per_cm3": [1e+18, 1e+19, 1e+20, 1e+21], "seebeck_coefficient_microvolt_per_K": {"300 K": [-265, -150, -60, null], "600 K": [-422, -252, -114, null], "900 K": [-258, -312, -160, null]}, "seebeck_coefficient_with_scattering_by_density_of_states_microvolt_per_K": {"300 K": [-150, -10, -20, null], "600 K": [-276, -104, -35, null], "900 K": [-269, -176, -56, null]}, "seebeck_coefficient_by_axis_microvolt_per_K": {"best conducting": {"300 K": [-265, -149, -61, null], "600 K": [-422, -253, -116, null], "900 K": [-251, -315, -164, null]}, "second": {"300 K": [-264, -152, -62, null], "600 K": [-426, -257, -119, null], "900 K": [-276, -320, -168, null]}, "third": {"300 K": [-266, -149, -56, null], "600 K": [-417, -246, -103, null], "900 K": [-245, -297, -140, null]}}, "conductivity_over_relaxation_time_1e18_per_ohm_m_s": {"300 K": [0.21, 1.6, 11, null], "600 K": [0.15, 1.3, 10, null], "900 K": [0.29, 1.1, 9.0, null]}, "conductivity_over_relaxation_time_by_axis_1e18_per_ohm_m_s": {"best conducting": {"300 K": [0.23, 1.8, 12, null], "600 K": [0.16, 1.5, 11, null], "900 K": [0.33, 1.3, 10, null]}, "second": {"300 K": [0.22, 1.7, 12, null], "600 K": [0.15, 1.4, 11, null], "900 K": [0.31, 1.2, 10, null]}, "third": {"300 K": [0.18, 1.3, 8.6, null], "600 K": [0.12, 1.1, 7.8, null], "900 K": [0.23, 0.88, 6.7, null]}}, "undoped_seebeck_coefficient_microvolt_per_K": {"300 K": -516, "600 K": -260, "900 K": -168}, "undoped_seebeck_coefficient_with_scattering_by_density_of_states_microvolt_per_K": {"300 K": -822, "600 K": -404, "900 K": -269}, "undoped_seebeck_coefficient_by_axis_microvolt_per_K": {"best conducting": {"300 K": -422, "600 K": -221, "900 K": -154}, "second": {"300 K": -540, "600 K": -280, "900 K": -190}, "third": {"300 K": -624, "600 K": -291, "900 K": -160}}, "undoped_conductivity_over_relaxation_time_1e18_per_ohm_m_s": {"300 K": 5.7e-05, "600 K": 0.024, "900 K": 0.25}, "undoped_conductivity_over_relaxation_time_by_axis_1e18_per_ohm_m_s": {"best conducting": {"300 K": 6.8e-05, "600 K": 0.028, "900 K": 0.28}, "second": {"300 K": 5.9e-05, "600 K": 0.025, "900 K": 0.26}, "third": {"300 K": 4.5e-05, "600 K": 0.019, "900 K": 0.2}}, "undoped_carriers_of_each_sign_per_cm3": {"300 K": 200000000000000.0, "600 K": 1.2e+17, "900 K": 1.6e+18}, "fermi_level_above_the_conduction_band_bottom_eV": {"300 K": [0.0, 0.08, 0.23, null], "600 K": [-0.1, 0.03, 0.21, null], "900 K": [-0.17, -0.05, 0.17, null]}, "conductivity_mass_in_electron_masses": {"300 K": [0.13, 0.18, 0.26, null], "600 K": [0.2, 0.21, 0.28, null], "900 K": [0.25, 0.26, 0.31, null]}, "seebeck_mass_in_electron_masses": {"300 K": [0.16, 0.28, 0.44, null], "600 K": [0.31, 0.35, 0.45, null], "900 K": [0.4, 0.41, 0.48, null]}, "highest_power_factor_over_relaxation_time_1e10_W_per_m_K2_s": {"300 K": 4.4, "600 K": 13, "900 K": 23}, "doping_at_that_power_factor_per_cm3": {"300 K": 3e+19, "600 K": 8e+19, "900 K": 2e+20}, "seebeck_coefficient_at_that_power_factor_microvolt_per_K": {"300 K": -101, "600 K": -123, "900 K": -135}, "gap_of_these_bands_eV": 0.5}, "ground_state": {"method": "r²SCAN+rVV10", "program": "dft", "energy_above_hull_meV_per_atom": 36, "magnetic_order": "none"}, "notes_on_the_results": {"notes": ["The bands are r²SCAN's, corrected by a fit to HSE06's own levels at 51 k-points. Near the edges the fit misses a point that is left out of it by about 10 meV, on average.", "The bands have a gap of 0.50 eV, against a gap of 0.04 eV in r²SCAN with spin–orbit coupling. HSE06 was made self-consistent on a thin k-mesh, which can widen a narrow gap by about 0.05 eV.", "Within 0.3 eV of their bottom, the conduction bands have minima at Γ (one valley) and at the zone-boundary point k = (0.5, 0.5, −0.5) (2 valleys, 0.09 eV higher). Here k is in the reciprocal axes of the conventional cell. Valleys with a barrier of under 15 meV between them count as one.", "The undoped crystal's own electrons and holes change the coefficient by 10 μV/K or more up to 10¹⁹ per cm³ at 900 K, and the second set's often at heavier doping and lower temperature too. Those values hang on the gap, and on giving electrons and holes the same relaxation time.", "A null Seebeck coefficient at one doping is where the Fermi level would lie over 0.5 eV beyond the gap, which wasn't calculated."]}, "run_times": {"this_property": ["r²SCAN single point (8 atoms, 48 k-points): 9 s on 4 vCPUs (AMD EPYC).", "r²SCAN single point (8 atoms, 432 k-points): 16 s on 16 vCPUs (AMD EPYC).", "r²SCAN single point with band energies (8 atoms, 245 k-points, bands at 282 k-points): 23 s on 16 vCPUs (AMD EPYC).", "r²SCAN single point with band energies, 2 runs (8 atoms, 245 k-points, bands at 5 k-points): 15 to 18 s each on 4 vCPUs (AMD EPYC).", "r²SCAN+SOC single point with band energies, 10 runs (8 atoms, 245 k-points): from 46 s (bands at 7 k-points) to 68 s (bands at 82 k-points) on 16 vCPUs (AMD EPYC), summing to 9.4 min.", "Gaussian-process model of a hybrid's correction to the bands, 4 runs: 2 s each on 4 vCPUs (AMD EPYC), summing to 8 s.", "HSE06+SOC single point with band energies, 3 runs (8 atoms, 16 k-points, light settings): from 3.3 min (bands at 13 k-points) to 4.2 min (bands at 18 k-points) on 16 vCPUs (AMD EPYC), summing to 11 min.", "BoltzTraP2, band interpolation and Boltzmann transport (8 atoms, 8 bands, 442 irreducible k-points): 20 s on 4 vCPUs (AMD EPYC).", "BoltzTraP2, band interpolation and search for valleys (8 atoms, 8 bands, 442 irreducible k-points): 18 s on 4 vCPUs (AMD EPYC).", "Together these used 5.8 vCPU-hours."]}}